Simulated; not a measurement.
{"formula": "Pt4Ag3", "space_group": "Cm", "property": "relaxed structure and formation energy", "method": {"name": "r²SCAN", "program": "our DFT code", "known_error": "On alloys and other crystals with few anions or none in our tests, it missed measured formation enthalpies by 0.05 eV per atom and volumes by 1.5% on average. Its competing phases and elements may have used any of our builds. Put on one zero, their energies agreed within 0.13 meV per atom in nine of ten, but about one magnetic run in fifty ended in another state."}, "notes": ["A learned potential took the relaxation's first steps, and DFT finished it. No distortion of lower symmetry was looked for, except any that an order of spins or orbitals brings, so the crystal may be unstable against one.", "The values with spin–orbit coupling rest on a further run, with no atom moved. All the others leave it out. In our tests on six compounds, our DFT code and VASP differed by 0.01 eV per atom on average in the coupling's effect on the formation energy.", "The hull is built from a list of measured and predicted phases of these elements, in the same method. Most of those were relaxed by a learned potential and then loosely by DFT, which in a few left the potential's cell as it was.", "In our tests the cohesive energies of 22 transition metals missed by 0.4 eV per atom on average, and a compound carries its elements' errors in proportion.", "The states at the Fermi level are averaged over about 0.1 eV.", "A label such as Pt1 counts that element's sites, in the structure's order.", "The formation energy is relative to fcc Pt and fcc Ag.", "Our list of phases has no other structure of this formula, so none was compared."], "structure": {"cell": {"a": 8.928, "b": 3.992, "c": 6.34, "beta": 98.31}, "sites": [["Pt", "2a", 0, 0, 0], ["Pt", "2a", 0.1329, 0, 0.4422], ["Pt", "2a", 0.2856, 0, 0.8631], ["Pt", "2a", 0.5712, 0, 0.7294], ["Ag", "2a", 0.425, 0, 0.2929], ["Ag", "2a", 0.7121, 0, 0.1542], ["Ag", "2a", 0.8506, 0, 0.5777]], "relaxed_in": "r²SCAN", "before_relaxation": {"source": "a calculated one from the Alexandria database", "space_group": "Cm", "cell": {"a": 8.999, "b": 4.041, "c": 6.384, "beta": 98.25}, "sites": [["Pt", "2a", 0, 0, 0], ["Pt", "2a", 0.1326, 0, 0.4418], ["Pt", "2a", 0.2847, 0, 0.8617], ["Pt", "2a", 0.5697, 0, 0.7288], ["Ag", "2a", 0.4248, 0, 0.2924], ["Ag", "2a", 0.7119, 0, 0.1525], ["Ag", "2a", 0.8499, 0, 0.5776]]}}, "values": {"formation_energy_eV_per_atom": 0.014, "energy_above_hull_meV_per_atom": 84, "cohesive_energy_eV_per_atom": 4.46, "band_gap_eV": 0.0, "states_at_fermi_level_per_eV_per_atom": 0.76, "unenhanced_sommerfeld_coefficient_mJ_per_K2_per_mol_of_atoms": 1.8, "density_g_per_cm3": 16.4, "volume_Å3_per_atom": 15.97, "magnetic_order": "none", "formation_energy_with_spin_orbit_eV_per_atom": 0.028, "band_gap_with_spin_orbit_eV": 0.0, "states_at_fermi_level_with_spin_orbit_per_eV_per_atom": 0.74, "dimensions_of_bonding": 3, "is_polar": true, "nearest_neighbours_Å": {"Pt–Pt": 2.77, "Pt–Ag": 2.78, "Ag–Ag": 2.79}, "neighbours": {"Pt1": "6 Pt (2 at 2.77, 3 at 2.81 and 1 at 2.88 Å) and 6 Ag at 2.81 to 2.88 Å [cuboctahedron]", "Pt2": "8 Ag at 2.78 to 2.90 Å and 4 Pt (2 at 2.81, 1 at 2.82 and 1 at 2.88 Å) [cuboctahedron]", "Pt3 and Pt4": "7 Pt at 2.77 to 2.82 Å and 5 Ag at 2.80 to 2.88 Å [cuboctahedron]", "Ag1": "7 Pt at 2.80 to 2.90 Å and 5 Ag (2 at 2.81 and 3 at 2.83 Å) [cuboctahedron]", "Ag2": "4 Ag (1 at 2.79, 2 at 2.81 and 1 at 2.83 Å) and 8 Pt at 2.80 to 2.88 Å [cuboctahedron]", "Ag3": "9 Pt at 2.78 to 2.87 Å and 3 Ag (1 at 2.79 and 2 at 2.83 Å) [cuboctahedron]"}, "lowest_mixture_of_other_formulas": [{"formula": "PtAg", "space_group": "R-3m", "share_of_atoms": 0.857, "formation_energy_eV_per_atom": -0.082, "structure_is_from": "the Materials Project"}, {"formula": "Pt", "share_of_atoms": 0.143}], "energy_above_that_mixture_meV_per_atom": 84}, "notes_on_the_results": {"notes": ["No lower state came from starting with parallel or opposed spins."]}, "run_times": {"relaxation_and_ground_state": ["The learned potential PET-MAD, first guess at the structure, which DFT may not use (7 atoms): 11 s on 4 vCPUs (Intel Xeon).", "Our DFT code, r²SCAN single point, 13 runs (7 atoms): from 14 s to 93 s (both of those: 288 k-points, spin-polarised, light settings) on 4 vCPUs, summing to 7.6 min.", "Our DFT code, r²SCAN relaxation (7 atoms, 360 k-points, 5 steps): 26 s on 4 vCPUs (AMD EPYC).", "Our DFT code, r²SCAN single point with band energies (7 atoms, 400 k-points, bands at 546 k-points): 78 s on 4 vCPUs (Intel Xeon 6975P-C).", "Our DFT code, r²SCAN single point with density of states (7 atoms, 192 k-points, 1,536-point k-mesh for the density of states): 64 s on 4 vCPUs (Intel Xeon Platinum 8488C).", "Our DFT code, r²SCAN+SOC single point with density of states (7 atoms, 192 k-points, 1,536-point k-mesh for the density of states): 34 s on 16 vCPUs (Intel Xeon).", "Together these used 52 vCPU-minutes."]}}